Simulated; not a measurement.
{"formula": "MnAu6In", "space_group": "C2/m", "property": "magnetocrystalline anisotropy and orbital moments", "method": {"name": "r²SCAN with spin–orbit coupling, in the projected form, by second variation, summed by tetrahedra", "program": "dft", "known_error": "On 20 ferromagnetic metals in our tests, given their measured structures and orders, it had the measured easy direction for 16 and the anisotropy constant within a factor of two for 10, but another order can reverse its sign. r²SCAN has no unique form for spins that can tilt. On 60 random magnets with small cells, in the DFT code but with smearing, older PAW data and coarser k-meshes, the spin–orbit part in its multicollinear form, which we trust less, differed from the projected form's by a median of 21%, and had the other sign for 6. In the projected form, second variation came within 10% of self-consistent runs for 56 of the 58 of those that had both."}, "notes": ["These values belong to the calculated collinear order, which may well not be the real one, and another order would have others.", "With so heavy an element, second variation can be a third off a self-consistent result.", "The anisotropy is for 0 K, and includes the dipolar energy. We haven't tested the orbital moments against measurements.", "An element's sites are numbered as they come in the structure.", "The remaining notes are on the crystal's structure and ground state.", "r²SCAN can give a metal moments that are too large, or that the real one lacks, and can choose the wrong order."], "caution": "Some of these results are doubtful; see the notes after them.", "structure": {"cell": {"a": 9.264, "b": 4.099, "c": 8.283, "beta": 115.75}, "sites": [["Mn", "2a", 0, 0, 0], ["Au", "4i", 0.2424, 0, 0.3658], ["Au", "4i", 0.2571, 0, 0.8827], ["Au", "4i", 0.4976, 0, 0.2447], ["In", "2c", 0, 0, 0.5]], "relaxed_in": "r²SCAN", "starting_structure": "a calculated one from the Alexandria database"}, "values": {"anisotropy_constant_MJ_per_m3": 0.067, "anisotropy_energy_meV_per_magnetic_atom": 0.059, "easy_axis": "[1 0 −0.90]", "hard_axis": "[0.82 0 1]", "direction_is_clear_of_the_k_point_error": false, "spin_magnetisation_T": 0.36, "orbital_moments_μB": {"spins along [1 0 −0.90]": {"Mn": -0.003, "Au2": 0.01, "Au3": 0.008}, "spins along b": {"Mn": 0.001, "Au2": 0.011, "Au3": 0.009}}}, "ground_state": {"method": "r²SCAN", "program": "dft", "energy_above_hull_meV_per_atom": 16, "magnetic_order": "ferromagnetic", "kind_of_order_is_decided_in_this_method": false}, "notes_on_the_results": {"notes": ["Spin–orbit coupling is added to the collinear state by second variation. In r²SCAN the spin moments within atomic spheres are Mn 4.34 μB.", "The easiest direction comes out as [1 0 −0.90]. Spins along b cost 0.059 meV per magnetic atom more, and along [0.82 0 1], the hardest, 0.373. The barrier between the first two is K = 0.067 MJ/m³, to within about 0.057 from the k-points and how they are summed. K is too near its error, so which direction is easier isn't settled.", "In meV per magnetic atom, the energy along b less that along [1 0 −0.90] is made of +0.080 from spin–orbit coupling in second variation with smearing, +0.001 from removing the smearing and −0.022 from the dipolar fields between the atoms (without a sample's shape). Half the change in each element's spin–orbit energy is Mn +0.015, Au +0.064, In +0.007. That splits what two elements cause together equally between them, and would add up to the first part if second order were exact.", "Orbital moments are means over a site's atoms, projected on orthogonalised (Löwdin) atomic orbitals, in second variation, and positive where parallel to the atom's spin.", "The anisotropy field 2|K|/M would be 0.47 T and the hardness 0.80, but no field, magnetic hardness or energy product is given as a value, since K's sign isn't settled.", "The dipolar part is summed over the spin density of the run without spin–orbit coupling. It leaves out each atom's field on itself, taking an atom to be all the points that lie nearest to it.", "In its projected form, r²SCAN sees the spin density only along the direction that is being tested, so a tilt of the spins away from that direction has no exchange field.", "The finest k-mesh has 7,776 points. The directions' energies are summed on it by tetrahedra, which have no smearing but converge more slowly with the k-mesh. The density, the spin and orbital moments and the elements' shares have a Gaussian smearing of 0.1 eV. The PAW data and the cutoff, of 528 eV, are the defaults of the DFT code.", "The remaining notes are on the crystal's structure and ground state.", "The magnetic order is undecided, since the lowest states are too close to rank with confidence."]}, "run_times": {"this_property": ["r²SCAN single point (8 atoms, 288 k-points, spin-polarised): 22 s on 8 vCPUs (Intel Xeon).", "NumPy and SciPy, dipolar sum over the spin density: 3 s on 8 vCPUs (Intel Xeon).", "r²SCAN single point with force-theorem magnetic anisotropy, continued from the converged state, 2 runs (8 atoms, 288 k-points, spin-polarised): 3.4 min (2,304-point k-mesh for the non-self-consistent bands) and 8.7 min (7,776-point k-mesh for the non-self-consistent bands) on 8 vCPUs (Intel Xeon).", "Together these used 1.7 vCPU-hours."]}}